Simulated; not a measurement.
{"formula": "Cu2CdSnSe4", "space_group": "I-42m", "property": "a calculation that gave no result", "of": "the paramagnet's gap, local moments and mass enhancement, from its d electrons' repulsion", "method": {"name": "DFT+DMFT, starting from the crystal as relaxed in r²SCAN", "program": "Quantum ESPRESSO 7.5", "settings": {"double_counting": "fixed", "kelvin": 600, "anion_u": true}, "in_general": "Dynamical mean-field theory solves open d shells' density–density repulsion by quantum Monte Carlo, without magnetic order, spin–orbit coupling or correlations between atoms. It starts from DFT, with a fixed U lowering anions' p levels. U is from linear response (±0.5 eV), and J 70% of the atom's. Gaps are mostly within 1 eV of measurement (Fe₂O₃'s is nearly doubled), γ within about threefold. Some Mott insulators stay metallic. Its bands are r²SCAN's, or PBEsol's if that loop fails, lets a d count run away or loses a high spin. In our tests its gaps on r²SCAN's and PBEsol's bands differed by up to about 0.8 eV, either way. On r²SCAN's its γ was lower in 9 of 10 metals, typically by 15%, and so further below measurement in 8. On r²SCAN's bands over a third of the high-spin oxides of Mn, Fe and Co didn't settle, and so got no values. On PBEsol's, the fluoride MnF₂'s gap is 2 to 4 eV too narrow. Quantum ESPRESSO gives the bands and U. TRIQS gives the orbitals and lattice sums, and w2dynamics the Monte Carlo, which TRIQS repeats. Our own scripts run the loop, fit the self-energy, and derive gaps, masses and γ."}, "notes": ["Its times may leave out other runs that it had begun."], "structure": {"cell": {"a": 5.853, "c": 11.467}, "sites": [["Cu", "4d", 0, 0.5, 0.25], ["Cd", "2a", 0, 0, 0], ["Sn", "2b", 0, 0, 0.5], ["Se", "8i", 0.2441, 0.2441, 0.3595]], "relaxed_in": "r²SCAN", "starting_structure": "a measured one from the Crystallography Open Database"}, "notes_on_the_results": {"notes": ["In PBEsol without spin, the d shell of Cu has under 0.15 states in the nearest 1.5 eV of the filled bands or of the empty ones. That is this method's cut-off, so it finds no open shell to correlate."]}, "run_times": {"this_calculation": ["Quantum ESPRESSO, PBEsol ground state with its orbital projections (8 atoms): 9 s on 16 vCPUs (Intel Xeon)."]}}